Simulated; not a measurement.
{"formula": "Li7Pb2", "space_group": "P-3m1", "property": "electric field gradients and quadrupole couplings", "method": {"name": "r²SCAN", "program": "dft", "known_error": "In our tests on 74 crystals, 83 quadrupole couplings of various elements lay typically 10% from the measured ones, and within 25% four times in five, though small ones can be far off."}, "notes": ["The gradients are for atoms at rest. Vzz is the tensor's principal value of largest size. A coupling is the size of eQVzz/h, for the isotope's tabulated quadrupole moment Q (Stone, IAEA, INDC(NDS)-0833, 2021). A site's number counts its element's sites in the structure's order.", "Spin–orbit coupling is left out, which can move the gradients at and beside Pb. In our tests it moved some heavy elements' by next to nothing, and Bi's in Bi₂Se₃ by over half.", "We haven't compared a gradient at Pb with measurement, so the known error doesn't cover it."], "caution": "Some of these results are doubtful; see the notes after them.", "structure": {"cell": {"a": 4.727, "c": 8.584}, "sites": [["Li", "1a", 0, 0, 0], ["Li", "2c", 0, 0, 0.3203], ["Li", "2d", "1/3", "2/3", 0.1032], ["Li", "2d", "1/3", "2/3", 0.4235], ["Pb", "2d", "1/3", "2/3", 0.7627]], "relaxed_in": "r²SCAN", "starting_structure": "a measured one from the Crystallography Open Database"}, "values": {"sites": {"Li1": {"Vzz_1e21_V_per_m2": 0.01}, "Li2": {"Vzz_1e21_V_per_m2": 0.15, "asymmetry": 0.0, "Vzz_axis": "along c (towards a neighbouring Li)", "isotope": "7Li", "quadrupole_coupling_size_MHz": 0.148, "highest_NQR_line_MHz": 0.074}, "Li3": {"Vzz_1e21_V_per_m2": -0.01}, "Li4": {"Vzz_1e21_V_per_m2": -0.06, "asymmetry": 0.0, "Vzz_axis": "along c (along its bonds to Li and Pb)", "isotope": "7Li", "quadrupole_coupling_size_MHz": 0.056, "highest_NQR_line_MHz": 0.028}, "Pb": {"Vzz_1e21_V_per_m2": -5.56, "asymmetry": 0.0}}}, "ground_state": {"method": "r²SCAN", "program": "dft", "energy_above_hull_meV_per_atom": 0, "magnetic_order": "none"}, "notes_on_the_results": {"notes": ["At Pb, a coarser mesh of k-points may change the gradient by up to a quarter, or by 0.04 × 10²¹ V/m² where it is small.", "At Li1 the asymmetry comes out as 0.00, with Vzz along c (towards a neighbouring Li), and 7Li's coupling and highest NQR line as 0.0085 and 0.0042 MHz. Only Vzz is given as a value, and it shows only that the gradient is near zero, since in a metal so small a one may be mostly the k-mesh's noise.", "At Li3 the asymmetry comes out as 0.00, with Vzz along c (along its bonds to Li and Pb), and 7Li's coupling and highest NQR line as 0.012 and 0.006 MHz. Only Vzz is given as a value, and it shows only that the gradient is near zero, since in a metal so small a one may be mostly the k-mesh's noise.", "The remaining notes are on the crystal's structure and ground state.", "Learned potentials relaxed some other structures of this formula and put them higher, and DFT didn't calculate them, so one may still be lower."]}, "run_times": {"this_property": ["r²SCAN single point with electric field gradients, 2 runs (9 atoms): 6 s (2,890 k-points) and 6 s (1,536 k-points) on 16 vCPUs (AMD EPYC)."]}}